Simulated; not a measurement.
{"step": "cyclo[CH(O)CHCHCH2CHCH]* → cyclo[CH(O)CHCHCHCHCH]* + H*", "face": "Ir(100)", "about": "Part of a network of reactions for the thermal atomic layer deposition of Ir on itself. The slab was cut from the crystal at rev-vdW-DF2's lattice (a = 3.859 Å), and is 7.7 Å thick, with its lowest 60% of atoms held. In rev-vdW-DF2 its surface energy is 22% above that of the lowest face that was tried, (111). In rev-vdW-DF2's tests of this slab with Cl, CO and an adatom, a finer k-mesh than the energies' moved an energy of adsorption by up to 0.009 eV (0.5%), a wider cell (where the site was the same) by 0.02 eV (0.9%), and more held layers by 0.06 eV (3.3%), where the percentages are of those energies' mean size. This face is as it was cut. A real clean Ir(100) takes on a denser, nearly hexagonal top layer, which many adsorbates undo, and which wasn't calculated.", "method": "Plane-wave PAW DFT in our DFT code. rev-vdW-DF2 made the structures and vibrations, from starts that learned potentials proposed, and r²SCAN+rVV10, optB88-vdW and RPBE are single points on those structures. optB88-vdW is close kin to rev-vdW-DF2, so their agreement shows little, and RPBE has no dispersion, so it binds large fragments too weakly. A star marks what is adsorbed. Each fragment is alone in its cell on a clean face, where a film that grows is crowded and rough. Energies are electronic, with no zero-point energy unless they say so. The slab is Ir80, with its lowest 48 atoms held, in a cell of 1.19 nm² by 25 Å, with a dipole correction. Its k-mesh is 2×2 shifted for structures and 3×3 shifted for energies, which are extrapolated from a Gaussian smearing of 0.2 eV. Each energy had a search for lower electronic states. rev-vdW-DF2's also tested for a magnet, and the other methods have spin only where it found one. Wavenumbers are with the slab held still, so by the reduced mass the stretch of a bond to one of its atoms is too low, by up to about half where that atom is much the lighter. Reactants and products are each at their lowest found, and apart, from runs that aren't among those timed here. Atoms count as bonded within 1.22 times the sum of their covalent radii plus 0.1 Å, and hollows of different stacking aren't told apart.", "search": "The learned potential PET-MAD began 18 scans and 40 guesses with the bonds half made, and refined the lowest, which it also tried at 24 other places. Another learned potential climbed from 32 copies of the lowest tops. DFT tried 1 of the lowest paths, and a lower one may exist. Moves between sites and conformers are taken to be faster than the step. One calculator jumped between all these structures, which is the likely cause of any warning on its trajectory's energy.", "known_errors": ["Against 15 barriers of small molecules on Ru, Rh, Ir and NiAl, derived from measurements (three are those of functionals that match molecular beams, one of them RPBE), the mean absolute error was 0.41 eV (46% of the mean size) in rev-vdW-DF2, 0.50 (55%) in r²SCAN+rVV10, 0.35 (39%) in optB88-vdW and 0.16 (18%) in RPBE. On average rev-vdW-DF2 put the 7 from the gas 0.56 eV (77%) too low, the 5 splittings on the surface 0.29 eV (31%) too low and the 3 recombinations 0.28 eV (22%) too high. In rev-vdW-DF2, 29 differences between them of over 0.2 eV (0.87 on average) were 58% off, and 86% had the right sign. So rev-vdW-DF2 missed our pass mark (0.2 eV and 25%, with differences under 50% off and 85% right in sign). RPBE met it. Trends between faces are barely tested. No measured case had a halogen, a precursor or a large ligand, or was on Mo or a silicide.", "A random 162 steps were searched again on PET-MAD alone, about three times as hard and from another seed. In rev-vdW-DF2 its top was over 0.1 eV lower (about 14% of a typical barrier) in 24, and that much higher in 11. Only 10 of the lower ones were converged saddles that lead to the products, and those were at most 0.5 eV lower.", "As a test of the program alone, VASP made r²SCAN+rVV10 single points on the same structures for 1099 steps of smaller fragments without spin. Its barriers differed from our DFT code's by a mean 0.004 eV (0.6% of their mean size), and by at most 0.03."], "outcome": "The top is a saddle that was converged on DFT's forces, with a negative curvature along its mode. DFT relaxations from its two sides gave the structures before and after it. Those could stop at 0.05 eV/Å, so either may be a shelf and no true minimum.", "top_above_the_reactants_eV": {"rev-vdW-DF2": 0.64, "r²SCAN+rVV10": 0.65, "optB88-vdW": 0.72, "RPBE": 0.77, "range": "0.13 eV, 19% of their mean size (0.08 eV without RPBE)"}, "reaction_energy_eV": {"rev-vdW-DF2": -0.34, "r²SCAN+rVV10": -0.42, "optB88-vdW": -0.24, "RPBE": -0.18, "range": "0.24 eV, 81% of their mean size (0.18 eV without RPBE)", "signs": "agree"}, "rates": {"about": "By transition-state theory, at kT/h over the highest in free energy of the top and the two sides, with no tunnelling, diffusion or count of equivalent paths. Where two fragments meet, a constant is per site, and is to be multiplied by both coverages. The adsorbate's atoms vibrate harmonically on a rigid slab, with imaginary modes and those under 50 cm⁻¹ raised to that, which understates the entropy of what is loosely bound.", "°C": [200, 300, 400], "forward": {"rev-vdW-DF2_zero_point_change_to_the_top_eV": -0.2, "rev-vdW-DF2_prefactor_over_the_top_at_300_°C_per_s": "1.3e+13", "log10_rate_constant_per_s": {"rev-vdW-DF2": [8.3, 9.2, 9.8], "r²SCAN+rVV10": [8.2, 9.1, 9.8], "optB88-vdW": [7.5, 8.6, 9.3], "RPBE": [6.9, 8.0, 8.9], "range": [1.4, 1.2, 0.9], "range_without_RPBE": [0.8, 0.6, 0.5]}}, "backward": {"rev-vdW-DF2_zero_point_change_to_the_top_eV": -0.01, "rev-vdW-DF2_prefactor_over_the_top_at_300_°C_per_s": "3.8e+12", "log10_rate_constant_per_s": {"rev-vdW-DF2": [2.2, 4.0, 5.3], "r²SCAN+rVV10": [1.3, 3.3, 4.7], "optB88-vdW": [2.5, 4.2, 5.5], "RPBE": [2.5, 4.3, 5.6], "range": [1.2, 1.0, 0.9], "range_without_RPBE": [1.2, 0.9, 0.8]}}}, "in_rev-vdW-DF2": {"apart": {"cyclo[CH(O)CHCHCH2CHCH]*": "O to 2 Ir; C to 1 Ir (×4)", "H*": "H to 2 Ir", "cyclo[CH(O)CHCHCHCHCH]*": "O to 2 Ir; C to 1 Ir (×4); C to 2 Ir"}, "along_the_path": {"before": {"eV_against_the_top_on_the_structures_mesh": -0.65, "parting_C8–H10_Å": 1.1, "bonded": "O to 2 Ir; C to 1 Ir (×4)"}, "top": {"eV_against_the_top_on_the_structures_mesh": 0.0, "parting_C8–H10_Å": 1.58, "bonded": "O to 2 Ir; C to 1 Ir (×4); H to 2 Ir"}, "after": {"eV_against_the_top_on_the_structures_mesh": -0.29, "parting_C8–H10_Å": 2.48, "bonded": "O to 2 Ir; C to 1 Ir (×4); H to 2 Ir"}}, "at_the_top": {"bonds_to_the_slab_Å": {"O1–Ir(s)": [2.13, 2.13], "C4–Ir(s)": [2.13], "C6–Ir(s)": [2.25], "H10–Ir(s)": [1.89, 1.89], "C11–Ir(s)": [2.25], "C13–Ir(s)": [2.13]}, "own_bonds_Å": {"O1–C2": 1.45, "C2–C4": 1.51, "C4–C6": 1.45, "C6–C8": 1.46, "C8–C11": 1.46, "C2–C13": 1.51, "C11–C13": 1.45}, "bader_charge_e": -0.54, "bader_charges_e": {"O1": -0.91, "C2": 0.47, "C4": -0.1, "C6": -0.08, "C8": -0.02, "C11": -0.08, "C13": -0.1}, "work_function_eV": {"clean": 5.81, "with_it": 4.65}, "d_band_centre_of_the_bonded_atoms_when_clean_eV": -2.02, "largest_move_of_a_slab_atom_Å": 0.16, "wavenumbers_cm-1": "863i 102 127 188 276 330 343 435 442 466 499 530 545 663 749 795 798 840 878 883 910 917 926 948 1001 1069 1122 1135 1172 1232 1273 1293 1343 1352 1355 1402 2860 3035 3037 3038 3069 3071", "structure_Å": "O1 0.00 0.00 1.63; C2 0.00 -1.21 2.43; H3 0.00 -0.86 3.48; C4 -1.26 -2.01 2.17; H5 -2.17 -1.52 2.51; C6 -1.25 -3.45 2.24; H7 -2.16 -3.96 2.55; C8 0.00 -4.19 2.41; H9 0.00 -5.03 3.11; H10 0.00 -5.29 1.27; C11 1.25 -3.45 2.24; H12 2.16 -3.96 2.55; C13 1.26 -2.01 2.17; H14 2.17 -1.52 2.51; Ir(s) -1.43 0.09 0.06; Ir(s) 1.43 0.10 0.06; Ir(s) -1.42 -2.65 0.15; Ir(s) -1.40 -5.44 0.01; Ir(s) 1.40 -5.44 0.01; Ir(s) 1.42 -2.65 0.15"}}, "run_times": ["a search for a fragment's poses with the learned potential PET-MAD (94 atoms): 601 s on 16 vCPUs (AMD EPYC).", "a search for a step's saddles with the learned potential PET-MAD (94 atoms): 987 s on 16 vCPUs (AMD EPYC).", "rev-vdW-DF2 search for a saddle and its ends in our DFT code, with the learned potential PET-MAD choosing the steps (94 atoms): 549 s on 16 vCPUs (Intel Xeon).", "rev-vdW-DF2 relaxation of a slab in our DFT code (80 atoms): 58 s on 16 vCPUs (Intel Xeon).", "rev-vdW-DF2 single point on a slab in our DFT code, with a search for lower electronic states, 3 runs (80 to 94 atoms): 29 to 641 s each on 16 vCPUs (AMD EPYC).", "r²SCAN+rVV10 single point on a slab in our DFT code, with a search for lower electronic states, 2 runs (80 to 94 atoms): 193 s each on 16 vCPUs (AMD EPYC).", "optB88-vdW single point on a slab in our DFT code, with a search for lower electronic states, 2 runs (80 to 94 atoms): 49 to 104 s each on 16 vCPUs (AMD EPYC).", "RPBE single point on a slab in our DFT code, with a search for lower electronic states, 2 runs (80 to 94 atoms): 56 to 83 s each on 16 vCPUs (AMD EPYC, Intel Xeon).", "searches for saddles and their ends with a learned potential, and not DFT (94 atoms): 19 s on one shared H100.", "rev-vdW-DF2 force constants of an adsorbate by finite differences in our DFT code, 3 runs (94 atoms): 567 to 2,382 s each on 16 vCPUs (AMD EPYC, Intel Xeon)."]}